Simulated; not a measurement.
{"formula": "MgInAlO4", "space_group": "P4_122", "property": "effective masses", "method": {"name": "r²SCAN without spin–orbit coupling or phonons, as the bare bands' conductivity masses, averaged over each edge's carriers at 300 K", "program": "The DFT code and BoltzTraP2 26.3.1", "known_error": "In our tests against HSE06 with spin–orbit coupling, r²SCAN's mean masses were 8% off for the electrons of 12 semiconductors and 13% off for the holes of nine, which were mostly too light."}, "notes": ["A carrier's mass is the harmonic mean over directions.", "The distance to the next band is the least at one k-point, among the states within 0.1 eV of the edge.", "The remaining notes are on the crystal's structure and ground state.", "The gap in r²SCAN is typically 20 to 30% too narrow, by our tests."], "structure": {"cell": {"a": 5.989, "c": 8.459}, "sites": [["Mg", "4a", 0, 0.2339, 0], ["In", "4b", 0.5, 0.2348, 0], ["Al", "4c", 0.249, 0.249, 0.375], ["O", "8d", 0.0095, 0.2423, 0.2461], ["O", "8d", 0.244, 0.4964, 0.0063]], "relaxed_in": "r²SCAN", "starting_structure": "a calculated one from the Open Quantum Materials Database"}, "values": {"electron_mass_mₑ": 0.35, "electron_masses_by_direction_mₑ": {"in the ab plane": 0.34, "along c": 0.36}, "electron_density_of_states_mass_mₑ": 0.34, "effective_density_of_conduction_states_at_300_K_per_cm3": 5e+18, "conduction_bottom_at": "Γ", "distance_to_the_next_conduction_band_eV": 2.01, "hole_mass_mₑ": 2.1, "hole_masses_by_direction_mₑ": {"in the ab plane": 1.5, "along c": 12}, "hole_density_of_states_mass_mₑ": 2.9, "effective_density_of_valence_states_at_300_K_per_cm3": 1.2e+20, "valence_top_at": "Γ", "distance_to_the_next_valence_band_eV": 0.0}, "ground_state": {"method": "r²SCAN", "program": "dft", "energy_above_hull_meV_per_atom": 77, "magnetic_order": "none"}, "run_times": {"this_property": ["r²SCAN single point with band energies, 5 runs (28 atoms, 36 k-points): from 7 s (bands at 30 k-points) to 53 s (bands at 320 k-points) on 16 vCPUs, summing to 2.2 min.", "BoltzTraP2, band interpolation and Boltzmann transport (28 atoms, 9 bands, 174 irreducible k-points): 4 s on 4 vCPUs (AMD EPYC).", "Together these used 35 vCPU-minutes."]}}